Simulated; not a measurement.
{"material": "Sn(100) on HfO₂(001) (tetragonal zirconia structure)", "family": "metal films on oxides and halides", "design": {"metal": "Sn(100)", "substrate": "t-HfO2(001)"}, "interface": "Sn(100) on HfO₂(001) (tetragonal zirconia structure)", "metal_structure": "β-tin", "model": "A clean film on a clean face, at 0 K. It is strained to a common cell with at least six of its atoms to a layer, and never to a smaller one or a multiple of that, even where the two lattices match, so it usually meets the face at many different sites. The work of adhesion is the work to part them, or twice the metal's surface energy if that is less. The contact angle follows from it by the Young–Dupré equation.", "method": "r²SCAN+rVV10 with PAW at 450 eV, in the DFT code. The learned potential PET-MAD searched for the face's reconstruction and the film's placing, and DFT relaxed the lowest that it found, with the ceramic's lower half held and the film's outer layers rigid. There is no dipole correction. Each material's crystal and surface energy, and an insulator's band edges, were calculated once beforehand, and aren't among this design's timed runs.", "check_against_measurements": {"summary": "The work of adhesion was compared with published wetting, mostly read at second hand (Harding 1970, Ogino 1973, Li 1992, Gladkikh 2015, and others). Nearly all is of liquid drops, whose works were divided by 0.78, the median ratio of the liquids' measured tensions to the calculated surface energies. On 46 pairs, changes were 0.73 J/m² off, against 0.84 for predicting none, but changes of substrate alone were no better than predicting none, and Fe, Co and Ni on silica came out about 1 J/m² too low. So the least change is supported only for a change of metal. A single contact angle, fitted to all pairs, does better, at 0.60. Pairs that reacted in the laboratory were left out, though some are allowed here, such as Ti on MgO. The angle was not scored, and the height and the barrier are unchecked. Three pairs that were found later, on Y₂O₃ and BaTiO₃, were missed by 0.4 to 0.6 J/m², and leave those figures nearly as they are. Only 16 of the listed crystals were compared, so the rest are unchecked, as are films of Sb, Bi and compounds.", "properties": {"work of adhesion": {"bar": "missed, with an error in a change of 0.73 J/m² where at most 0.45 was allowed, and 73% of signs right where 80% were needed", "least_change_taken_as_resolved": "0.8 J/m²"}}, "failed": {"a work of adhesion's change between two substrates": "an error in a change of 0.68 J/m², against a bar of 0.45 and 0.60 for predicting no change"}}, "known_limit": "The work to part is the strained film's, while the metal's surface energy is the unstrained one. The contact angle, the cap on the work of adhesion and any interface energy therefore mix the two, and may be biased where the strain changes the film's area by over 5%, as it does in this cell. The size of that bias wasn't calculated.", "caution": "Some of these results are doubtful; see the notes after them.", "work_of_adhesion_J_per_m2": 0.4, "work_to_part_J_per_m2": 0.4, "work_to_part_before_sides_relax_J_per_m2": 0.48, "work_to_part_by_PET_MAD_J_per_m2": 0.2, "given_back_as_sides_relax_J_per_m2": {"film": 0.03, "ceramic": 0.05}, "contact_angle_degrees": 109, "metal_surface_energy_J_per_m2": 0.59, "ceramic_surface_energy_mean_of_both_faces_J_per_m2": 1.74, "first_layer_above_highest_ceramic_atom_angstrom": 2.58, "first_layer_to_nearest_ceramic_atom": {"Sn–O": {"least_angstrom": 2.37, "mean_angstrom": 3.01, "film_atoms": 14, "film_atoms_near_the_least": 2, "near_means_within_angstrom": 0.35}, "Sn–Hf": {"least_angstrom": 3.53, "mean_angstrom": 3.84, "film_atoms": 14, "film_atoms_near_the_least": 8, "near_means_within_angstrom": 0.35}}, "in_the_top_angstrom_of_a_cell_of_the_bare_face": "1 O and 1 Hf", "area_angstrom2": 140.1, "film_principal_strains": [0.0677, 0.0125], "angle_as_laid_between_film_shortest_in_plane_bond_and_face_shortest_repeat_degrees": 26.6, "k_mesh": [3, 2, 1], "electron_barrier_with_HSE06_edges_eV": 1.62, "ceramic_HSE06_gap_on_its_mesh_eV": 6.36, "barrier_range_over_the_middle_atoms_eV": 0.36, "barrier_definition": "The bulk's HSE06 conduction edge, lined up on the electrostatic potential at the slab's middle atoms, less the slab's r²SCAN+rVV10 Fermi level. The range is the span of those atoms' line-ups. That span is between single sites of a thin, relaxed slab, and isn't the mean's error. In 173 test designs the innermost atoms alone moved the mean by at most about 0.25 eV.", "bulk_HSE06_and_r2SCAN_edges_seconds_on_16_CPUs": 11, "structure_relaxed_by_PET_MAD": {"cell_angstrom": [[3.569, 10.706, 0.0], [-10.706, 7.137, 0.0], [0.0, 0.0, 32.083]], "elements": ["O", "O", "O", "O", "O", "O", "O", "O", "O", "O", "O", "Hf", "Hf", "Hf", "Hf", "Hf", "Hf", "Hf", "Hf", "Hf", "Hf", "Hf", "O", "O", "O", "O", "O", "O", "O", "O", "O", "O", "O", "O", "O", "O", "O", "O", "O", "O", "O", "O", "O", "O", "Hf", "Hf", "Hf", "Hf", "Hf", "Hf", "Hf", "Hf", "Hf", "Hf", "Hf", "O", "O", "O", "O", "O", "O", "O", "O", "O", "O", "O", "O", "O", "O", "O", "O", "O", "O", "O", "O", "O", "O", "Hf", "Hf", "Hf", "Hf", "Hf", "Hf", "Hf", "Hf", "Hf", "Hf", "Hf", "O", "O", "O", "O", "O", "O", "O", "O", "O", "O", "O", "O", "O", "O", "O", "O", "O", "O", "O", "O", "O", "O", "Hf", "Hf", "Hf", "Hf", "Hf", "Hf", "Hf", "Hf", "Hf", "Hf", "Hf", "O", "O", "O", "O", "O", "O", "O", "O", "O", "O", "O", "Sn", "Sn", "Sn", "Sn", "Sn", "Sn", "Sn", "Sn", "Sn", "Sn", "Sn", "Sn", "Sn", "Sn", "Sn", "Sn", "Sn", "Sn", "Sn", "Sn", "Sn", "Sn", "Sn", "Sn", "Sn", "Sn", "Sn", "Sn", "Sn", "Sn", "Sn", "Sn", "Sn", "Sn", "Sn", "Sn", "Sn", "Sn", "Sn", "Sn", "Sn", "Sn", "Sn", "Sn", "Sn", "Sn", "Sn", "Sn", "Sn", "Sn", "Sn", "Sn", "Sn", "Sn", "Sn", "Sn"], "positions_angstrom": [[-5.413, 7.14, 5.5], [-5.413, 10.708, 5.5], [-5.413, 14.277, 5.5], [-1.844, 3.571, 5.5], [-1.844, 7.14, 5.5], [-1.844, 10.708, 5.5], [-1.844, 14.277, 5.5], [-8.982, 7.14, 5.5], [-8.982, 10.708, 5.5], [1.724, 7.14, 5.5], [1.724, 10.708, 5.5], [-7.2, 7.139, 6.44], [-7.2, 10.708, 6.44], [-7.2, 14.276, 6.44], [-3.631, 3.571, 6.44], [-3.631, 7.139, 6.44], [-3.631, 10.708, 6.44], [-3.631, 14.276, 6.44], [3.506, 10.708, 6.44], [-0.062, 3.571, 6.44], [-0.062, 7.139, 6.44], [-0.062, 10.708, 6.44], [-7.196, 8.924, 7.374], [-7.196, 12.492, 7.374], [-7.196, 16.061, 7.374], [-3.628, 5.355, 7.374], [-3.628, 8.924, 7.374], [-3.628, 12.492, 7.374], [-7.196, 5.355, 7.374], [-0.059, 1.786, 7.374], [-0.059, 5.355, 7.374], [-0.059, 8.924, 7.374], [-0.059, 12.492, 7.374], [-5.396, 7.139, 8.092], [-5.396, 10.708, 8.092], [-5.396, 14.276, 8.092], [-1.828, 3.57, 8.092], [-1.828, 7.139, 8.092], [-1.828, 10.708, 8.092], [-1.828, 14.276, 8.092], [-8.965, 7.139, 8.092], [-8.965, 10.708, 8.092], [1.741, 7.139, 8.092], [1.741, 10.708, 8.092], [-5.349, 8.923, 9.068], [-5.349, 12.492, 9.068], [-5.349, 16.061, 9.068], [-1.78, 5.355, 9.068], [-1.78, 8.923, 9.068], [-1.78, 12.492, 9.068], [-5.349, 5.355, 9.068], [-8.918, 8.923, 9.068], [-8.918, 12.492, 9.068], [1.788, 8.923, 9.068], [-1.78, 1.786, 9.068], [-7.137, 8.922, 10.091], [-7.137, 12.49, 10.091], [-7.137, 16.059, 10.091], [-3.569, 5.353, 10.091], [-3.569, 8.922, 10.091], [-3.569, 12.49, 10.091], [-7.137, 5.353, 10.091], [0.0, 1.784, 10.091], [0.0, 5.353, 10.091], [-0.0, 8.922, 10.091], [0.0, 12.49, 10.091], [-5.359, 7.13, 10.729], [-5.362, 10.689, 10.754], [-5.364, 14.282, 10.754], [-1.789, 3.566, 10.725], [-1.788, 7.13, 10.727], [-1.804, 10.699, 10.746], [-5.364, 3.572, 10.735], [-8.931, 7.135, 10.727], [-8.921, 10.699, 10.733], [1.783, 7.134, 10.748], [1.776, 10.708, 10.722], [-7.132, 7.113, 11.67], [-7.136, 10.689, 11.694], [-7.13, 14.256, 11.702], [-3.563, 3.552, 11.665], [-3.563, 7.115, 11.669], [-3.574, 10.696, 11.705], [-3.564, 14.246, 11.687], [-10.702, 7.127, 11.67], [0.009, 3.546, 11.663], [0.004, 7.114, 11.674], [0.004, 10.706, 11.663], [-7.307, 8.896, 12.697], [-7.175, 12.469, 12.695], [-7.332, 16.06, 12.709], [-3.696, 5.328, 12.678], [-3.73, 8.89, 12.71], [-3.863, 12.481, 12.687], [-7.319, 5.335, 12.698], [-0.223, 1.778, 12.674], [-0.043, 5.324, 12.666], [-0.18, 8.913, 12.685], [-0.317, 12.484, 12.649], [-5.573, 7.097, 13.417], [-5.545, 10.653, 13.505], [-5.616, 14.297, 13.513], [-2.011, 3.548, 13.432], [-1.969, 7.086, 13.415], [-2.051, 10.694, 13.475], [-2.062, 14.257, 13.464], [-9.146, 7.144, 13.413], [-9.08, 10.691, 13.443], [1.586, 7.119, 13.462], [1.532, 10.73, 13.415], [-5.463, 8.859, 14.342], [-5.527, 12.475, 14.309], [-5.606, 16.091, 14.35], [-2.169, 5.323, 14.346], [-1.916, 8.881, 14.29], [-1.776, 12.479, 14.322], [-5.696, 5.335, 14.351], [-8.943, 8.911, 14.332], [1.42, 5.332, 14.338], [1.572, 8.935, 14.291], [-1.76, 1.783, 14.336], [-7.208, 8.864, 15.336], [-7.382, 12.486, 15.316], [-7.385, 16.205, 15.355], [-3.911, 5.323, 15.309], [-3.68, 8.751, 15.355], [-3.683, 12.475, 15.316], [-7.433, 5.393, 15.345], [-0.017, 1.8, 15.301], [-0.334, 5.328, 15.266], [-0.175, 8.916, 15.282], [-0.027, 12.489, 15.259], [-4.942, 18.782, 18.188], [-0.941, 14.291, 18.205], [-7.387, 16.854, 17.791], [-3.387, 12.398, 17.602], [-9.878, 14.893, 18.117], [-2.072, 21.1, 18.199], [-8.747, 23.527, 18.172], [-6.526, 21.407, 18.201], [-2.498, 16.928, 18.188], [-9.422, 19.31, 18.174], [-5.403, 14.598, 18.201], [-11.867, 17.235, 18.098], [-4.086, 23.304, 17.606], [-0.076, 18.864, 17.746], [-5.319, 22.485, 20.79], [-1.234, 17.916, 20.793], [-7.968, 20.369, 20.775], [-3.866, 15.817, 20.739], [-10.52, 18.321, 20.813], [-6.485, 13.696, 20.817], [-2.35, 9.17, 20.748], [-3.616, 19.902, 20.747], [-10.224, 22.487, 20.777], [-6.243, 17.81, 20.792], [-2.166, 13.233, 20.794], [-8.696, 15.843, 20.756], [-4.567, 11.31, 20.813], [-7.674, 24.531, 20.815], [-4.446, 19.256, 23.65], [-0.367, 14.668, 23.65], [-6.995, 17.217, 23.65], [-2.916, 12.629, 23.65], [-9.544, 15.178, 23.65], [-1.897, 21.295, 23.65], [-8.524, 23.844, 23.65], [-7.122, 21.04, 23.65], [-3.044, 16.452, 23.65], [-9.671, 19.001, 23.65], [-5.593, 14.413, 23.65], [-12.22, 16.962, 23.65], [-4.573, 23.08, 23.65], [-0.495, 18.491, 23.65], [-5.21, 22.57, 26.583], [-1.132, 17.982, 26.583], [-7.76, 20.531, 26.583], [-3.681, 15.942, 26.583], [-10.308, 18.492, 26.583], [-6.23, 13.903, 26.583], [-2.152, 9.315, 26.583], [-3.809, 19.766, 26.583], [-10.436, 22.315, 26.583], [-6.358, 17.727, 26.583], [-2.279, 13.139, 26.583], [-8.907, 15.688, 26.583], [-4.828, 11.099, 26.583], [-7.887, 24.354, 26.583]]}, "structure_relaxed_by_DFT": {"cell_angstrom": [[3.569, 10.706, 0.0], [-10.706, 7.137, 0.0], [0.0, 0.0, 32.083]], "elements": ["O", "O", "O", "O", "O", "O", "O", "O", "O", "O", "O", "Hf", "Hf", "Hf", "Hf", "Hf", "Hf", "Hf", "Hf", "Hf", "Hf", "Hf", "O", "O", "O", "O", "O", "O", "O", "O", "O", "O", "O", "O", "O", "O", "O", "O", "O", "O", "O", "O", "O", "O", "Hf", "Hf", "Hf", "Hf", "Hf", "Hf", "Hf", "Hf", "Hf", "Hf", "Hf", "O", "O", "O", "O", "O", "O", "O", "O", "O", "O", "O", "O", "O", "O", "O", "O", "O", "O", "O", "O", "O", "O", "Hf", "Hf", "Hf", "Hf", "Hf", "Hf", "Hf", "Hf", "Hf", "Hf", "Hf", "O", "O", "O", "O", "O", "O", "O", "O", "O", "O", "O", "O", "O", "O", "O", "O", "O", "O", "O", "O", "O", "O", "Hf", "Hf", "Hf", "Hf", "Hf", "Hf", "Hf", "Hf", "Hf", "Hf", "Hf", "O", "O", "O", "O", "O", "O", "O", "O", "O", "O", "O", "Sn", "Sn", "Sn", "Sn", "Sn", "Sn", "Sn", "Sn", "Sn", "Sn", "Sn", "Sn", "Sn", "Sn", "Sn", "Sn", "Sn", "Sn", "Sn", "Sn", "Sn", "Sn", "Sn", "Sn", "Sn", "Sn", "Sn", "Sn", "Sn", "Sn", "Sn", "Sn", "Sn", "Sn", "Sn", "Sn", "Sn", "Sn", "Sn", "Sn", "Sn", "Sn", "Sn", "Sn", "Sn", "Sn", "Sn", "Sn", "Sn", "Sn", "Sn", "Sn", "Sn", "Sn", "Sn", "Sn"], "positions_angstrom": [[-5.413, 7.14, 5.5], [-5.413, 10.708, 5.5], [-5.413, 14.277, 5.5], [-1.844, 3.571, 5.5], [-1.844, 7.14, 5.5], [-1.844, 10.708, 5.5], [-1.844, 14.277, 5.5], [-8.982, 7.14, 5.5], [-8.982, 10.708, 5.5], [1.724, 7.14, 5.5], [1.724, 10.708, 5.5], [-7.2, 7.139, 6.44], [-7.2, 10.708, 6.44], [-7.2, 14.276, 6.44], [-3.631, 3.571, 6.44], [-3.631, 7.139, 6.44], [-3.631, 10.708, 6.44], [-3.631, 14.276, 6.44], [3.506, 10.708, 6.44], [-0.062, 3.571, 6.44], [-0.062, 7.139, 6.44], [-0.062, 10.708, 6.44], [-7.196, 8.924, 7.374], [-7.196, 12.492, 7.374], [-7.196, 16.061, 7.374], [-3.628, 5.355, 7.374], [-3.628, 8.924, 7.374], [-3.628, 12.492, 7.374], [-7.196, 5.355, 7.374], [-0.059, 1.786, 7.374], [-0.059, 5.355, 7.374], [-0.059, 8.924, 7.374], [-0.059, 12.492, 7.374], [-5.396, 7.139, 8.092], [-5.396, 10.708, 8.092], [-5.396, 14.276, 8.092], [-1.828, 3.57, 8.092], [-1.828, 7.139, 8.092], [-1.828, 10.708, 8.092], [-1.828, 14.276, 8.092], [-8.965, 7.139, 8.092], [-8.965, 10.708, 8.092], [1.741, 7.139, 8.092], [1.741, 10.708, 8.092], [-5.349, 8.923, 9.068], [-5.349, 12.492, 9.068], [-5.349, 16.061, 9.068], [-1.78, 5.355, 9.068], [-1.78, 8.923, 9.068], [-1.78, 12.492, 9.068], [-5.349, 5.355, 9.068], [-8.918, 8.923, 9.068], [-8.918, 12.492, 9.068], [1.788, 8.923, 9.068], [-1.78, 1.786, 9.068], [-7.137, 8.922, 10.091], [-7.137, 12.49, 10.091], [-7.137, 16.059, 10.091], [-3.569, 5.353, 10.091], [-3.569, 8.922, 10.091], [-3.569, 12.49, 10.091], [-7.137, 5.353, 10.091], [0.0, 1.784, 10.091], [0.0, 5.353, 10.091], [0.0, 8.922, 10.091], [0.0, 12.49, 10.091], [-5.356, 7.146, 10.718], [-5.362, 10.687, 10.74], [-5.358, 14.294, 10.74], [-1.789, 3.566, 10.704], [-1.79, 7.135, 10.7], [-1.797, 10.714, 10.707], [-5.361, 3.564, 10.703], [-8.928, 7.126, 10.728], [-8.917, 10.709, 10.706], [1.786, 7.128, 10.716], [1.782, 10.707, 10.701], [-7.127, 7.138, 11.704], [-7.139, 10.7, 11.723], [-7.13, 14.258, 11.718], [-3.567, 3.582, 11.685], [-3.561, 7.166, 11.694], [-3.565, 10.734, 11.712], [-3.554, 14.273, 11.709], [-10.704, 7.096, 11.708], [0.012, 3.549, 11.679], [0.003, 7.12, 11.686], [0.004, 10.723, 11.679], [-7.324, 8.912, 12.675], [-7.12, 12.483, 12.673], [-7.316, 16.035, 12.686], [-3.67, 5.367, 12.653], [-3.615, 8.942, 12.674], [-3.799, 12.502, 12.668], [-7.156, 5.357, 12.66], [-0.115, 1.766, 12.656], [-0.053, 5.33, 12.639], [-0.112, 8.924, 12.639], [-0.183, 12.506, 12.638], [-5.484, 7.195, 13.425], [-5.498, 10.666, 13.498], [-5.525, 14.319, 13.509], [-1.935, 3.567, 13.381], [-1.902, 7.112, 13.369], [-1.923, 10.736, 13.396], [-1.935, 14.27, 13.399], [-9.097, 7.069, 13.437], [-9.052, 10.708, 13.386], [1.615, 7.108, 13.405], [1.614, 10.732, 13.362], [-5.462, 8.928, 14.462], [-5.495, 12.492, 14.377], [-5.583, 16.048, 14.49], [-2.071, 5.346, 14.318], [-1.912, 8.917, 14.266], [-1.758, 12.505, 14.323], [-5.584, 5.377, 14.302], [-8.991, 8.895, 14.29], [1.479, 5.333, 14.329], [1.589, 8.929, 14.267], [-1.784, 1.79, 14.31], [-7.283, 8.84, 15.301], [-7.386, 12.472, 15.236], [-7.422, 16.221, 15.302], [-3.81, 5.317, 15.257], [-3.617, 8.774, 15.289], [-3.594, 12.498, 15.242], [-7.301, 5.439, 15.289], [-0.047, 1.825, 15.257], [-0.275, 5.321, 15.236], [-0.159, 8.927, 15.231], [-0.002, 12.5, 15.237], [-4.935, 18.791, 17.986], [-0.931, 14.305, 17.994], [-7.4, 16.896, 17.97], [-3.349, 12.419, 17.601], [-9.949, 14.864, 17.945], [-1.995, 21.145, 17.724], [-8.781, 23.55, 17.985], [-6.566, 21.393, 17.999], [-2.548, 16.914, 17.983], [-9.396, 19.313, 17.994], [-5.489, 14.564, 17.695], [-11.816, 17.282, 17.952], [-4.136, 23.28, 17.618], [-0.083, 18.817, 17.954], [-5.309, 22.501, 20.611], [-1.406, 17.804, 20.701], [-7.984, 20.327, 20.578], [-3.878, 15.757, 20.499], [-10.553, 18.307, 20.63], [-6.421, 13.736, 20.513], [-2.378, 9.154, 20.624], [-3.61, 19.946, 20.504], [-10.206, 22.517, 20.562], [-6.084, 17.899, 20.696], [-2.174, 13.208, 20.615], [-8.684, 15.843, 20.628], [-4.623, 11.268, 20.526], [-7.639, 24.536, 20.631], [-4.444, 19.256, 23.468], [-0.365, 14.668, 23.468], [-6.992, 17.217, 23.468], [-2.914, 12.629, 23.468], [-9.542, 15.178, 23.468], [-1.894, 21.296, 23.468], [-8.522, 23.844, 23.468], [-7.12, 21.04, 23.468], [-3.042, 16.452, 23.468], [-9.669, 19.001, 23.468], [-5.591, 14.413, 23.468], [-12.218, 16.962, 23.468], [-4.571, 23.08, 23.468], [-0.493, 18.492, 23.468], [-5.208, 22.57, 26.401], [-1.13, 17.982, 26.401], [-7.757, 20.531, 26.401], [-3.679, 15.943, 26.401], [-10.306, 18.492, 26.401], [-6.228, 13.903, 26.401], [-2.149, 9.315, 26.401], [-3.806, 19.766, 26.401], [-10.434, 22.315, 26.401], [-6.355, 17.727, 26.401], [-2.277, 13.139, 26.401], [-8.904, 15.688, 26.401], [-4.826, 11.1, 26.401], [-7.885, 24.354, 26.401]]}, "notes_on_the_results": {"warnings": ["The first layer's atoms have moved sideways against one another by 0.5 Å in rms, so that layer has turned or rearranged under the rest of the film, and the results are for that structure. In PET-MAD this placing takes 0.20 J/m² to part, against a median of 0.19 for all 16."]}, "run_times": ["search of a film's placings with PET-MAD (188 atoms): 216 s on 16 vCPUs (AMD EPYC).", "r²SCAN+rVV10 relaxation of a slab, 5 runs (56 to 188 atoms): 73 to 1,966 s each on 16 vCPUs (AMD EPYC, Intel Xeon).", "r²SCAN+rVV10 levels of a slab (188 atoms): 353 s on 16 vCPUs (AMD EPYC)."]}